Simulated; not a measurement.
{"formula": "C9H10O4", "space_group": "P1", "property": "band gap", "method": {"name": "HSE06, without phonons or spin–orbit coupling, but for the values that name the coupling", "program": "dft", "known_error": "In our tests on crystals of molecules or rare-gas atoms, HSE06's gap was 2 to 4.6 eV narrower than our G₀W₀'s and 3.8 narrower than one measured band gap, though 0.3 above one edge of absorption."}, "notes": ["HSE06's band edges were sought on its k-mesh, at points where the ground state's bands lie at or near their edges, and where its own levels pointed to a narrower gap. So a place that symmetry doesn't fix is usually taken from those bands, and is only rough.", "Coordinates of k are in the reciprocal axes of the conventional cell."], "values": {"band_gap_eV": 4.02, "gap_type": "indirect", "valence_top_at": "zone-boundary point k = (0.5, 0, 0.5)", "conduction_bottom_at": "zone-boundary point k = (0, 0.5, 0.5)", "least_direct_gap_eV": 4.4, "least_direct_gap_at": "near k = (0.45, 0.48, 0.28)", "band_gap_with_spin_orbit_eV": 4.02}, "structure": {"cell": {"a": 4.242, "b": 5.537, "c": 8.645, "alpha": 80.73, "beta": 79.02, "gamma": 84.37}, "sites": [["C", "1a", 0, 0, 0], ["C", "1a", 0.0336, 0.2021, 0.222], ["C", "1a", 0.1836, 0.7964, 0.0626], ["C", "1a", 0.2179, -0.0003, 0.2849], ["C", "1a", 0.2884, 0.7953, 0.2044], ["C", "1a", 0.3471, 0.0117, 0.4285], ["C", "1a", 0.6198, 0.7966, 0.6275], ["C", "1a", 0.7821, 0.547, 0.6664], ["C", "1a", 0.9226, 0.2027, 0.0817], ["H", "1a", 0.2402, 0.641, -0.0022], ["H", "1a", 0.4293, 0.6374, 0.2532], ["H", "1a", 0.4348, 0.8451, 0.7259], ["H", "1a", 0.4767, 0.3076, 0.6497], ["H", "1a", 0.7965, 0.9349, 0.5981], ["H", "1a", 0.7666, 0.1363, 0.8273], ["H", "1a", 0.7746, 0.358, 0.0346], ["H", "1a", 0.9395, 0.4918, 0.5605], ["H", "1a", 0.9313, 0.5573, 0.7547], ["H", "1a", 0.9771, 0.3589, 0.2854], ["O", "1a", 0.3443, 0.1998, 0.487], ["O", "1a", 0.472, 0.7947, 0.4907], ["O", "1a", 0.5579, 0.3647, 0.7353], ["O", "1a", 0.9058, 0.9895, 0.8623]], "relaxed_in": "r²SCAN+rVV10", "starting_structure": "a measured one from the Crystallography Open Database"}, "ground_state": {"method": "r²SCAN+rVV10", "program": "dft", "energy_above_hull_meV_per_atom": 188, "band_gap_eV": 3.27, "magnetic_order": "none"}, "notes_on_the_results": {"notes": ["Spin–orbit coupling doesn't change the gap in r²SCAN on this structure, and so is taken not to change HSE06's.", "The remaining notes are on the crystal's structure and ground state.", "Its volume ends 7% smaller than in the measured structure from which it began. The calculation leaves out thermal and zero-point expansion."]}, "run_times": {"this_property": ["HSE06 single point with band energies (23 atoms, 32 k-points, bands at 5 k-points): 16 s on 16 vCPUs (Intel Xeon).", "r²SCAN single point (23 atoms, 60 k-points): 13 s on 4 vCPUs (AMD EPYC).", "r²SCAN single point (23 atoms, 216 k-points): 12 s on 16 vCPUs (AMD EPYC).", "r²SCAN single point with band energies, 3 runs (23 atoms, 60 k-points): from 6 s (bands at 15 k-points) to 14 s (bands at 67 k-points) on 16 vCPUs (AMD EPYC), summing to 34 s.", "r²SCAN+SOC single point with band energies (23 atoms, 60 k-points, with a search for the band edges over many further k-points): 28 s on 16 vCPUs (AMD EPYC).", "Together these used 25 vCPU-minutes.", "Of these, the runs added for a study of the band edges with spin–orbit coupling (methods run: r²SCAN, r²SCAN+SOC) used 21 vCPU-minutes.", "A calculation may also rest on runs that weren't added for it."]}}